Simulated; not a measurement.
{"formula": "Sr2LaIrO6", "space_group": "P2_1/c", "property": "band gap", "method": {"name": "HSE06, without phonons or spin–orbit coupling", "program": "dft", "known_error": "In our one test on a magnet of a 4d or 5d metal HSE06's gap was about 2 eV wider than the measured one, and in 44 magnetic insulators of 3d metals it missed by 0.7 eV on average."}, "notes": ["The least direct gap is taken within one spin.", "HSE06's band edges were sought on its k-mesh, at points where the ground state's bands lie at or near their edges, and where its own levels pointed to a narrower gap. So a place that symmetry doesn't fix is usually taken from those bands, and is only rough.", "HSE06 with spin–orbit coupling isn't set up here for magnets.", "Spin–orbit coupling, which is left out, may change this gap.", "Coordinates of k are in the reciprocal axes of the conventional cell.", "The remaining notes are on the crystal's structure and ground state.", "Without a U, r²SCAN can turn an insulating oxide or halide with moments into a metal.", "The magnetic orders were compared without spin–orbit coupling, which is strong on Ir, and can change which is lowest.", "r²SCAN can give a metal moments that are too large, or that the real one lacks, and can choose the wrong order."], "caution": "Some of these results are doubtful; see the notes after them.", "values": {"band_gap_eV": 1.07, "gap_type": "indirect", "valence_top_at": "near k = (0.4, 0.33, 0)", "conduction_bottom_at": "Γ", "least_direct_gap_eV": 1.33, "least_direct_gap_at": "near k = (0.2, 0.33, 0)", "band_gap_with_spin_orbit_eV": null}, "structure": {"cell": {"a": 5.883, "b": 5.994, "c": 10.114, "beta": 124.29}, "sites": [["Sr", "4e", 0.2676, 0.0473, 0.7526], ["La", "2a", 0, 0, 0], ["Ir", "2d", 0.5, 0, 0.5], ["O", "4e", 0.1835, 0.0284, 0.2761], ["O", "4e", 0.279, 0.6878, 0.0463], ["O", "4e", 0.3702, 0.2296, 0.0528]], "relaxed_in": "r²SCAN", "starting_structure": "a calculated one from the Alexandria database"}, "ground_state": {"method": "r²SCAN", "program": "dft", "energy_above_hull_meV_per_atom": 34, "band_gap_eV": 0.0, "band_gap_with_spin_orbit_eV": 0.0, "magnetic_order": "ferromagnetic"}, "notes_on_the_results": {"notes": ["Both edges belong to the minority spin.", "HSE06 can hold up moments and open a false gap in a compound of a 4d or 5d metal that is really a metal, as many ruthenates and molybdates are.", "The structure was relaxed as a metal's, since r²SCAN leaves it no gap.", "The remaining notes are on the crystal's structure and ground state.", "By the formula's charges, its Ir has four 5d electrons, and in an octahedron spin–orbit coupling usually leaves such an ion with no moment (J = 0). So the real crystal may well have no moments on Ir, and no order of them. In our tests K₂OsBr₆ and Ba₂YIrO₆ kept their moments even with the coupling, though both are really non-magnetic (Warzanowski et al., doi:10.1103/PhysRevB.108.125120, 2023; and Hammerath et al., arXiv:1707.06027, 2017)."]}, "run_times": {"this_property": ["HSE06 single point with band energies (20 atoms, 60 k-points, bands at 11 k-points, spin-polarised): 2.9 min on 16 vCPUs (AMD EPYC)."]}}